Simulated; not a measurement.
{"material": "amorphous SiO₂/largely crystalline HfO₂ with an oxide layer of 50% Mg and 50% Sr", "family": "dipole layers between amorphous silica and largely crystalline hafnia", "design": {"dopant": "Mg", "codopant": "Sr", "share": 50}, "added_cations_1e14_per_cm2": {"Mg": 3.63, "Sr": 3.63}, "method": "Learned potentials made this structure. NEP89 quenched the two films, and PET-MAD relaxed them, and then, with every mass set to 25 u, melted the middle of the stack at 5000 K, held it at 3200 K for 4.5 ps, cooled it to 1400 K in 9 ps and then to 100 K, and relaxed it. r²SCAN at 500 eV (PAW, Γ point, dipole correction) then relaxed it for up to 12 steps, towards 0.12 eV/Å. Atoms tagged 0 stayed where the potentials put them, and those tagged 2 moved as one body. The undoped stacks' and crystalline oxides' values were calculated beforehand in the DFT code, with the same PAW files. A threshold shift is the vacuum step of a blank, which is the same stack with a layer of HfO₂, less this stack's.", "check_against_measurements": "This method missed its check: for six elements, differences between mean shifts were 0.32 V off, where 0.25 was allowed and predicting no change gives 0.44. That supports a large change's direction, and not its size. The other quantities are unchecked. Measured with Sr alone, in other stacks: the most negative of five caps of unknown dose (Kirsch et al., Applied Physics Letters, 2008), whose shifts were 0.25 to 0.6 V in size (Sivasubramani et al., VLSI Symposium 2007).", "limits": "There is no silicon channel, gate metal or fixed charge, and the layer was put at the interface by hand. The potentials have no explicit long-range electrostatics. PET-MAD's energies favour large dipoles more than r²SCAN's do, so it probably exaggerates differences between layers. The slab's free faces can set its gap. The melt's height is fixed by an assumed volume for each oxide, which the added thickness mostly repeats.", "note": "This is one small glass. Its step scatters from glass to glass by 0.6 to 1.2 V, depending on the layer, so only the mean of many is a prediction. A state's shares are as the DFT code divides it among the atoms, and another division would give other shares.", "zero_of_the_shifts": "The blank only adds HfO₂ to HfO₂, which should shift nothing, yet its vacuum step lies 0.26 ± 0.05 V from that of the stack with no layer, for an unknown cause. So the zero of these shifts is unsure by about that much, and those from the blank were mostly more negative than the measured ones.", "threshold_shift_of_all_cells_V": {"mean": -0.717, "standard_error": 0.08, "cells": 128, "mean_from_the_stack_with_no_layer": -0.452}, "r2SCAN": {"vacuum_step_hafnia_less_silica_eV": -1.992, "slab_gap_eV": 3.202, "highest_filled_state_shares": {"O": 0.94, "Si": 0.05, "Hf": 0.0, "Sr": 0.01, "Mg": 0.0}, "lowest_empty_state_shares": {"O": 0.43, "Si": 0.0, "Hf": 0.57, "Sr": 0.0, "Mg": 0.0}, "threshold_shift_V": 0.696, "largest_force_left_eV_per_angstrom": 0.118, "dopants": {"Mg": {"effective_coordination_number": 3.93, "oxygen_bond_angstrom": 1.96, "share_of_its_oxygens_on_Si": 0.8, "share_of_its_oxygens_on_Hf": 0.33}, "Sr": {"effective_coordination_number": 5.3, "oxygen_bond_angstrom": 2.536, "share_of_its_oxygens_on_Si": 0.7, "share_of_its_oxygens_on_Hf": 0.35}}, "Si_O_Si_bridges": 39, "oxygens_on_one_Si": 18, "O_O_bonds": 0}, "structure_from_the_learned_potentials": {"cell_angstrom": [10.5, 10.5, 28.0], "elements": "O O Si O O O O Si O O O Si O O O Si O Si Si O O O O O O O Si O Si Si O O O Si O O Si O Si O Si O O O O Si O O Si O Si O O O O Si O O Si O O Si Si O O Si Si O Si Si O O O O Hf O O O O O O O O O Hf Hf O Hf Hf O O Hf O Hf O O O Hf O Hf Hf O O O O O O Hf Hf O O O Hf Hf O O Hf O Hf O O Hf O O O Hf O O O O Hf Hf O Hf O O O Hf O O O O Hf Hf O O O O Sr O O Mg O Mg Sr Mg Sr Mg O Sr", "tags": "1000100110000110010010110010011010101111100110011111001110000100111100112212111222122212111221121121212122212211121212112222122111122211211121211111111111111111", "positions_angstrom": [[6.309, 9.127, 9.769], [10.329, 9.98, 5.318], [3.38, 1.358, 6.021], [6.757, 5.049, 8.215], [0.864, 9.201, 9.726], [6.169, 8.656, 5.518], [4.841, 9.188, 7.7], [2.106, 8.848, 10.761], [8.596, 2.841, 12.288], [3.032, 5.545, 5.093], [8.821, 7.913, 5.394], [7.364, 7.682, 6.061], [7.902, 3.769, 6.246], [8.29, 7.52, 10.288], [3.233, 2.353, 10.507], [0.332, 0.782, 6.136], [10.494, 8.426, 7.426], [4.068, 2.149, 9.099], [10.331, 9.633, 8.515], [9.469, 2.91, 8.242], [6.438, 9.312, 15.192], [4.723, 3.605, 8.842], [5.344, 5.856, 10.334], [5.076, 0.853, 9.466], [10.488, 4.592, 6.538], [1.016, 7.548, 5.127], [10.284, 3.497, 9.512], [3.54, 8.05, 5.755], [9.413, 3.357, 6.681], [2.051, 6.095, 12.315], [7.324, 1.04, 13.817], [0.295, 0.471, 7.74], [5.865, 9.753, 12.652], [10.304, 8.426, 5.796], [2.295, 7.285, 11.169], [1.853, 0.997, 5.7], [0.928, 9.741, 13.546], [2.643, 6.418, 13.795], [3.016, 3.14, 11.956], [0.303, 2.294, 10.354], [6.157, 10.453, 14.078], [9.912, 2.078, 5.814], [6.963, 6.157, 5.758], [6.781, 3.603, 10.526], [0.895, 4.598, 9.01], [3.625, 4.202, 5.859], [1.872, 6.428, 7.258], [1.78, 9.652, 12.125], [7.722, 8.454, 9.151], [3.535, 9.29, 10.047], [5.844, 4.627, 9.517], [9.263, 4.498, 10.337], [3.558, 1.579, 7.628], [3.666, 2.724, 5.169], [0.444, 5.896, 12.383], [4.865, 9.716, 9.227], [2.775, 4.719, 11.736], [4.324, 0.111, 5.554], [2.386, 6.914, 5.774], [5.187, 4.408, 6.226], [7.48, 7.823, 7.661], [6.604, 4.905, 15.201], [4.714, 9.126, 6.099], [2.556, 3.998, 7.082], [0.116, 8.468, 13.988], [4.585, 2.477, 14.488], [8.066, 4.12, 11.434], [3.164, 2.783, 15.277], [6.7, 4.818, 6.603], [1.29, 4.928, 7.494], [9.748, 6.972, 19.089], [8.775, 9.74, 9.002], [6.303, 5.775, 22.843], [1.053, 8.529, 21.082], [2.748, 3.459, 17.461], [1.044, 5.801, 20.891], [8.18, 7.348, 16.994], [7.936, 9.76, 17.712], [5.856, 3.363, 15.091], [4.557, 8.53, 21.071], [4.555, 0.555, 20.886], [6.303, 0.524, 22.838], [7.932, 5.503, 12.206], [2.8, 5.776, 22.837], [9.806, 9.648, 21.38], [8.051, 1.812, 22.475], [2.834, 4.712, 19.187], [8.052, 7.06, 22.473], [1.111, 0.686, 18.736], [2.676, 2.051, 18.975], [10.138, 2.778, 15.087], [4.553, 1.813, 22.469], [4.552, 3.279, 21.08], [4.433, 0.978, 18.856], [6.201, 4.64, 19.251], [9.803, 8.213, 22.907], [5.773, 5.948, 14.333], [8.271, 0.859, 18.771], [6.301, 8.216, 22.894], [4.451, 6.16, 18.419], [4.552, 7.065, 22.464], [0.733, 7.311, 17.012], [6.3, 2.966, 22.904], [6.444, 1.665, 19.134], [1.049, 3.276, 21.08], [9.8, 5.771, 22.843], [8.059, 8.525, 21.082], [9.741, 8.553, 17.714], [9.798, 4.395, 21.373], [9.799, 2.964, 22.9], [6.175, 7.317, 18.794], [0.842, 4.553, 17.447], [7.842, 6.126, 18.64], [2.799, 4.397, 21.373], [9.845, 9.896, 19.347], [2.806, 8.215, 22.894], [1.379, 1.736, 14.773], [9.806, 0.523, 22.852], [9.891, 3.139, 17.09], [2.848, 7.27, 18.76], [2.8, 2.965, 22.9], [2.806, 9.648, 21.369], [8.058, 0.55, 20.895], [4.554, 5.8, 20.887], [8.635, 4.356, 18.18], [1.051, 1.812, 22.472], [2.807, 0.524, 22.836], [4.892, 0.902, 14.659], [4.647, 7.434, 16.652], [5.069, 10.011, 17.735], [6.537, 3.305, 17.744], [6.303, 4.397, 21.374], [8.049, 3.272, 21.08], [1.05, 7.062, 22.471], [9.969, 1.998, 18.814], [8.154, 4.547, 14.986], [8.05, 5.8, 20.891], [1.201, 6.182, 18.664], [3.634, 5.14, 16.806], [2.782, 10.055, 19.201], [1.048, 0.554, 20.891], [1.265, 2.022, 16.888], [6.309, 9.648, 21.369], [6.3, 8.583, 16.999], [4.673, 2.599, 17.551], [4.363, 2.851, 12.894], [0.582, 9.997, 17.217], [6.417, 5.172, 16.837], [2.725, 8.931, 16.753], [1.783, 2.55, 12.867], [8.039, 2.09, 17.042], [8.279, 2.634, 14.303], [0.057, 0.647, 13.446], [10.473, 2.071, 12.15], [10.294, 6.292, 14.726], [4.013, 6.189, 15.164], [6.112, 7.213, 12.078], [9.479, 6.33, 11.2], [2.001, 10.316, 14.703], [6.93, 0.99, 11.347]]}, "structure_after_r2SCAN": {"cell_angstrom": [10.5, 10.5, 28.0], "elements": "O O Si O O O O Si O O O Si O O O Si O Si Si O O O O O O O Si O Si Si O O O Si O O Si O Si O Si O O O O Si O O Si O Si O O O O Si O O Si O O Si Si O O Si Si O Si Si O O O O Hf O O O O O O O O O Hf Hf O Hf Hf O O Hf O Hf O O O Hf O Hf Hf O O O O O O Hf Hf O O O Hf Hf O O Hf O Hf O O Hf O O O Hf O O O O Hf Hf O Hf O O O Hf O O O O Hf Hf O O O O Sr O O Mg O Mg Sr Mg Sr Mg O Sr", "tags": "1000100110000110010010110010011010101111100110011111001110000100111100112212111222122212111221121121212122212211121212112222122111122211211121211111111111111111", "positions_angstrom": [[6.331, 9.143, 9.727], [10.329, 9.98, 5.318], [3.38, 1.358, 6.021], [6.757, 5.049, 8.215], [0.855, 9.186, 9.697], [6.169, 8.656, 5.518], [4.841, 9.188, 7.7], [2.131, 8.764, 10.64], [8.5, 2.818, 12.221], [3.032, 5.545, 5.093], [8.821, 7.913, 5.394], [7.364, 7.682, 6.061], [7.902, 3.769, 6.246], [8.275, 7.533, 10.266], [3.163, 2.253, 10.397], [0.332, 0.782, 6.136], [10.494, 8.426, 7.426], [4.089, 2.138, 9.063], [10.331, 9.633, 8.515], [9.469, 2.91, 8.242], [6.21, 9.081, 14.764], [4.723, 3.605, 8.842], [5.322, 5.907, 10.28], [5.121, 0.859, 9.422], [10.488, 4.592, 6.538], [1.016, 7.548, 5.127], [10.271, 3.507, 9.503], [3.54, 8.05, 5.755], [9.413, 3.357, 6.681], [2.045, 6.016, 12.08], [7.269, 0.842, 13.603], [0.295, 0.471, 7.74], [5.705, 9.783, 12.295], [10.304, 8.426, 5.796], [2.276, 7.175, 10.914], [1.853, 0.997, 5.7], [0.853, 9.597, 13.346], [2.635, 6.375, 13.542], [2.96, 3.071, 11.805], [0.262, 2.292, 10.342], [6.014, 10.344, 13.761], [9.912, 2.078, 5.814], [6.963, 6.157, 5.758], [6.728, 3.648, 10.522], [0.878, 4.609, 9.01], [3.625, 4.202, 5.859], [1.872, 6.428, 7.258], [1.838, 9.471, 12.046], [7.722, 8.468, 9.124], [3.542, 9.279, 9.981], [5.818, 4.653, 9.499], [9.208, 4.489, 10.29], [3.558, 1.579, 7.628], [3.666, 2.724, 5.169], [0.448, 5.789, 12.181], [4.882, 9.724, 9.212], [2.75, 4.636, 11.524], [4.324, 0.111, 5.554], [2.386, 6.914, 5.774], [5.187, 4.408, 6.226], [7.48, 7.823, 7.661], [6.565, 4.801, 14.964], [4.714, 9.126, 6.099], [2.556, 3.998, 7.082], [-0.009, 8.342, 13.747], [4.501, 2.38, 14.288], [8.025, 4.138, 11.405], [3.069, 2.647, 15.054], [6.7, 4.818, 6.603], [1.29, 4.928, 7.494], [9.557, 6.872, 18.708], [8.774, 9.759, 9.002], [6.085, 5.608, 22.442], [0.835, 8.362, 20.681], [2.583, 3.336, 17.157], [0.827, 5.634, 20.49], [8.006, 7.221, 16.598], [7.764, 9.662, 17.264], [5.786, 3.244, 14.943], [4.339, 8.364, 20.669], [4.338, 0.389, 20.484], [6.086, 0.358, 22.437], [7.975, 5.522, 12.195], [2.583, 5.609, 22.436], [9.588, 9.482, 20.979], [7.833, 1.645, 22.074], [2.616, 4.578, 18.835], [7.834, 6.894, 22.071], [0.92, 0.558, 18.357], [2.497, 1.909, 18.654], [10.054, 2.632, 14.748], [4.335, 1.647, 22.068], [4.334, 3.112, 20.679], [4.249, 0.828, 18.478], [5.978, 4.496, 18.872], [9.585, 8.047, 22.506], [5.738, 5.797, 14.061], [8.092, 0.73, 18.366], [6.083, 8.049, 22.493], [4.299, 6.032, 18.114], [4.335, 6.899, 22.063], [0.568, 7.191, 16.658], [6.083, 2.799, 22.503], [6.272, 1.532, 18.738], [0.831, 3.11, 20.678], [9.582, 5.605, 22.442], [7.841, 8.359, 20.681], [9.554, 8.433, 17.31], [9.58, 4.229, 20.971], [9.582, 2.797, 22.499], [6.023, 7.208, 18.46], [0.681, 4.463, 17.041], [7.663, 5.99, 18.261], [2.582, 4.23, 20.971], [9.635, 9.758, 18.948], [2.588, 8.048, 22.492], [1.304, 1.582, 14.549], [9.588, 0.356, 22.45], [9.722, 3.054, 16.744], [2.664, 7.12, 18.427], [2.582, 2.798, 22.498], [2.588, 9.481, 20.968], [7.84, 0.383, 20.493], [4.336, 5.634, 20.486], [8.49, 4.201, 17.928], [0.833, 1.645, 22.07], [2.589, 0.357, 22.435], [4.812, 0.809, 14.417], [4.5, 7.293, 16.342], [4.923, 9.87, 17.369], [6.334, 3.157, 17.356], [6.085, 4.23, 20.973], [7.831, 3.105, 20.679], [0.832, 6.896, 22.07], [9.777, 1.868, 18.442], [8.108, 4.37, 14.858], [7.832, 5.633, 20.49], [1.008, 6.063, 18.301], [3.543, 4.985, 16.501], [2.584, 9.906, 18.793], [0.83, 0.387, 20.49], [1.098, 1.914, 16.603], [6.092, 9.482, 20.968], [6.146, 8.444, 16.62], [4.485, 2.452, 17.228], [4.321, 2.838, 12.731], [0.386, 9.89, 16.828], [6.334, 5.112, 16.573], [2.561, 8.743, 16.442], [1.74, 2.496, 12.729], [7.88, 1.984, 16.636], [8.14, 2.426, 14.185], [0.008, 0.506, 13.193], [10.372, 2.116, 12.125], [10.166, 6.127, 14.445], [3.966, 6.047, 14.875], [6.128, 7.261, 11.992], [9.475, 6.325, 11.086], [1.91, 10.174, 14.512], [7.082, 0.902, 11.115]]}, "run_times": ["melt and quench of 2 cells with the learned potential PET-MAD, 64 runs (160 atoms): 1,977 to 6,755 s each on 4 vCPUs (AMD EPYC, Intel Xeon).", "r²SCAN relaxation, 128 runs (160 atoms): 87 to 1,146 s each on 16 vCPUs (AMD EPYC, Intel Xeon).", "HSE06 single point, 4 runs (160 atoms): 406 to 487 s each on 16 vCPUs (AMD EPYC)."]}